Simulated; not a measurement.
{"formula": "CuTi8N4", "space_group": "C2/m", "property": "Bader charges", "method": {"name": "r²SCAN, with Bader's analysis of the density", "program": "our DFT code", "known_error": "In our tests on over 100 crystals, our DFT code's and VASP's mean charges of an element differed by 0.01 e in the median, and by about 0.3 e at most, in perchlorates, where our DFT code's match a calculation with all the electrons."}, "notes": ["Sites are numbered by element in the order of the structure's list, and are given only where an element's atoms differ by 0.05 e or more.", "A Bader charge is not an oxidation state: in a salt it's usually smaller, and in an alloy it also counts how the atoms share the space.", "Our own script averages the atoms' charges, and gives any maximum of the density on a bond between two like atoms of a non-metal or metalloid to those atoms.", "Electrons between the atoms, as in an electride, count as an atom's unless the density has a maximum there.", "The remaining notes are on the crystal's structure and ground state.", "The crystal's structure is within 0.1 Å of space group I4/m."], "values": {"mean_charges_e": {"Cu": -1.24, "Ti": 1.13, "N": -1.95}, "charges_of_unlike_sites_e": {"Ti1": 0.98, "Ti2": 1.29, "Ti3": 1.29, "Ti4": 0.97}, "mean_basin_volumes_Å3": {"Cu": 21.4, "Ti": 11.8, "N": 11.3}}, "structure": {"cell": {"a": 14.577, "b": 3.017, "c": 10.293, "beta": 134.79}, "sites": [["Cu", "2a", 0, 0, 0], ["Ti", "4i", 0.0422, 0, 0.7021], ["Ti", "4i", 0.3168, 0, 0.9605], ["Ti", "4i", 0.3549, 0, 0.673], ["Ti", "4i", 0.3428, 0, 0.385], ["N", "4i", 0.1536, 0, 0.4717], ["N", "4i", 0.3188, 0, 0.1646]], "relaxed_in": "r²SCAN", "starting_structure": "a calculated one from the Alexandria database"}, "ground_state": {"method": "r²SCAN", "program": "our DFT code", "energy_above_hull_meV_per_atom": 64, "magnetic_order": "none"}, "run_times": {"this_property": ["Our DFT code, r²SCAN single point with Bader charges (13 atoms, 625 k-points): 23 s on 16 vCPUs (AMD EPYC)."]}}